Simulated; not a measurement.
{"formula": "Fe6O5F7", "space_group": "P1", "property": "magnetic ground state among collinear orders", "method": {"name": "r²SCAN+U (U = 2.5 eV on Fe)", "program": "dft", "known_error": "On oxides and halides with a U in our tests, it told rightly whether a magnet has a net moment or is an antiferromagnet in 158 of 184, missed measured ordered moments by 0.3 μB on average, and gave an order to 10 of 11 that really have none. Its competing phases and elements may have used any of our builds. Put on one zero, their energies agreed within 0.13 meV per atom in nine of ten, but about one magnetic run in fifty ended in another state."}, "notes": ["The moments are spins alone, and a site's is that within a sphere whose radius is about 0.4 of its atom's shortest bond.", "A label such as Fe1 counts that element's sites, in the structure's order.", "In our tests on five chlorides and bromides, the gap in r²SCAN with a U was up to 1.5 eV too narrow. We have tested no fluoride, whose gap may be several eV too narrow."], "caution": "Some of these results are doubtful; see the notes after them.", "values": {"magnetic_order": "ferrimagnetic", "kind_of_order_is_decided_in_this_method": true, "net_moment_μB_per_formula_unit": 1.0, "magnetisation_T": 0.058, "site_moments_μB": {"Fe1": 3.89, "Fe2": 3.91, "Fe3": -3.83, "Fe4": -3.96, "Fe5": -3.3, "Fe6": 3.87, "O1": 0.13, "O2": 0.06, "O3": -0.11, "O4": 0.13, "O5": 0.24, "F1": 0.06, "F2": -0.04, "F3": -0.04, "F5": -0.05, "F6": -0.04, "F7": 0.05}, "list_of_orders": [{"order": "the ground state's order (spins opposed in none of the Fe1–Fe6 pairs at 2.95 Å, none of the Fe3–Fe4 pairs at 2.99 Å, none of the Fe4–Fe5 pairs at 3.10 Å, none of the Fe3–Fe5 pairs at 3.13 Å, all of the Fe1–Fe3 pairs at 3.30 Å, all of the Fe3–Fe6 pairs at 3.63 Å, all of the Fe1–Fe5 pairs at 3.63 Å and all of the Fe2–Fe4 pairs at 3.63 Å)", "energy_meV_per_magnetic_atom": -164}, {"order": "spins opposed in none of the Fe1–Fe6 pairs at 2.95 Å, all of the Fe3–Fe4 pairs at 2.99 Å, none of the Fe4–Fe5 pairs at 3.10 Å, none of the Fe3–Fe5 pairs at 3.13 Å, all of the Fe1–Fe3 pairs at 3.30 Å, all of the Fe3–Fe6 pairs at 3.63 Å, all of the Fe1–Fe5 pairs at 3.63 Å and all of the Fe2–Fe4 pairs at 3.63 Å", "energy_meV_per_magnetic_atom": -148}, {"order": "spins opposed in all of the Fe1–Fe6 pairs at 2.95 Å, none of the Fe3–Fe4 pairs at 2.99 Å, none of the Fe4–Fe5 pairs at 3.10 Å, all of the Fe3–Fe5 pairs at 3.13 Å, all of the Fe1–Fe3 pairs at 3.30 Å, none of the Fe3–Fe6 pairs at 3.63 Å, none of the Fe1–Fe5 pairs at 3.63 Å and all of the Fe2–Fe4 pairs at 3.63 Å", "energy_meV_per_magnetic_atom": -135}, {"order": "parallel spins", "energy_meV_per_magnetic_atom": 0}]}, "structure": {"cell": {"a": 4.692, "b": 5.606, "c": 7.664, "alpha": 85.51, "beta": 88.04, "gamma": 87.7}, "sites": [["Fe", "1a", 0, 0, 0], ["Fe", "1a", 0.0014, 0.3732, 0.6773], ["Fe", "1a", 0.4368, 0.5308, 0.9985], ["Fe", "1a", 0.4643, 0.8444, 0.6688], ["Fe", "1a", 0.5033, 0.1848, 0.3335], ["Fe", "1a", 0.9446, 0.7153, 0.3359], ["O", "1a", 0.1757, 0.0611, 0.7697], ["O", "1a", 0.1783, 0.7221, 0.1124], ["O", "1a", 0.2773, 0.5596, 0.7727], ["O", "1a", 0.7756, 0.6511, 0.5669], ["O", "1a", 0.7871, 0.9971, 0.2237], ["F", "1a", 0.1764, 0.3865, 0.431], ["F", "1a", 0.2736, 0.8816, 0.44], ["F", "1a", 0.273, 0.2294, 0.0945], ["F", "1a", 0.6781, 0.5029, 0.221], ["F", "1a", 0.6768, 0.8147, 0.9023], ["F", "1a", 0.6815, 0.1517, 0.5843], ["F", "1a", 0.7728, 0.3242, 0.9091]], "relaxed_in": "r²SCAN+U (U = 2.5 eV on Fe)", "starting_structure": "a calculated one from the Materials Project"}, "ground_state": {"method": "r²SCAN+U", "program": "dft", "energy_above_hull_meV_per_atom": 43}, "notes_on_the_results": {"notes": ["By their coarse meshes of k-points, the list's energies can be several meV off.", "Another structure of this formula, one from the Materials Project in space group C2, lies 10 meV per atom below the crystal.", "Spins are parallel out to 3.13 Å, and opposed in all of the Fe1–Fe3 pairs at 3.27 Å and in all of the Fe5–Fe6 pairs at 3.28 Å.", "This is the lowest state found from 49 collinear starts. The list's distances and energies, per Fe, are from rougher runs with fewer k-points, on the structure relaxed from parallel spins. With the two compared states relaxed and with the full k-points, this state lies 174 meV per Fe below parallel spins. The list leaves out further states, from −128 up.", "The electrons with a U may settle in several states, and this is the lowest that a search found in this cell."]}}